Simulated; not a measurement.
{"material": "amorphous SiO₂/largely crystalline HfO₂ with an oxide layer of 75% Gd and 25% Sr", "family": "dipole layers between amorphous silica and largely crystalline hafnia", "design": {"dopant": "Sr", "codopant": "Gd", "share": 75}, "added_cations_1e14_per_cm2": {"Gd": 5.44, "Sr": 1.81}, "method": "Learned potentials made this structure. NEP89 quenched the two films, and PET-MAD relaxed them, and then, with every mass set to 25 u, melted the middle of the stack at 5000 K, held it at 3200 K for 4.5 ps, cooled it to 1400 K in 9 ps and then to 100 K, and relaxed it. r²SCAN in VASP at 420 eV (PAW, Γ point, dipole correction) then relaxed it for up to 12 steps, towards 0.12 eV/Å. Atoms tagged 0 stayed where the potentials put them, and those tagged 2 moved as one body. A threshold shift is the vacuum step of a blank, which is the same stack with a layer of HfO₂, less this stack's. The learned potential is poor for open 4f shells, so it melted Y in place of Gd, and only the DFT relaxation tells the two apart. There Gd is trivalent, with its 4f electrons held in the core, so their levels are left out of the gap. Our DFT code has no PAW file of Eu, Gd or Yb with 4f in the core, so VASP calculated these cells. The undoped ones are our DFT code's.", "check_against_measurements": "This method missed its check: for six elements, differences between mean shifts were 0.32 V off, where 0.25 was allowed and predicting no change gives 0.44. That supports a large change's direction, and not its size. The other quantities are unchecked. Measured with Gd alone, in other stacks: about −0.35 V from a cap of unknown dose, though +0.11 V without the gate's silicon overlayer (Caraveo-Frescas et al., Applied Physics Letters, 2012). Measured with Sr alone, in other stacks: the most negative of five caps of unknown dose (Kirsch et al., Applied Physics Letters, 2008), whose shifts were 0.25 to 0.6 V in size (Sivasubramani et al., VLSI Symposium 2007).", "limits": "There is no silicon channel, gate metal or fixed charge, and the layer was put at the interface by hand. The potentials have no explicit long-range electrostatics. PET-MAD's energies favour large dipoles more than r²SCAN's do, so it probably exaggerates differences between layers. The slab's free faces can set its gap. The melt's height is fixed by an assumed volume for each oxide, which the added thickness mostly repeats.", "note": "This is one small glass. Its step scatters from glass to glass by 0.6 to 1.2 V, depending on the layer, so only the mean of many is a prediction. A state's shares are of its weight inside VASP's PAW spheres, and another division would give other shares.", "zero_of_the_shifts": "The blank only adds HfO₂ to HfO₂, which should shift nothing, yet its vacuum step lies 0.26 ± 0.05 V from that of the stack with no layer, for an unknown cause. So the zero of these shifts is unsure by about that much, and those from the blank were mostly more negative than the measured ones.", "threshold_shift_of_all_cells_V": {"mean": -0.618, "standard_error": 0.074, "cells": 128, "mean_from_the_stack_with_no_layer": -0.353}, "r2SCAN": {"vacuum_step_hafnia_less_silica_eV": -1.802, "slab_gap_eV": 4.021, "highest_filled_state_shares": {"O": 0.97, "Si": 0.01, "Hf": 0.0, "Sr": 0.0, "Gd": 0.02}, "lowest_empty_state_shares": {"O": 0.26, "Si": 0.02, "Hf": 0.38, "Sr": 0.02, "Gd": 0.31}, "threshold_shift_V": 0.776, "largest_force_left_eV_per_angstrom": 0.355, "dopants": {"Gd": {"effective_coordination_number": 5.69, "oxygen_bond_angstrom": 2.296, "share_of_its_oxygens_on_Si": 0.44, "share_of_its_oxygens_on_Hf": 0.56}, "Sr": {"effective_coordination_number": 4.97, "oxygen_bond_angstrom": 2.533, "share_of_its_oxygens_on_Si": 0.56, "share_of_its_oxygens_on_Hf": 0.44}}, "Si_O_Si_bridges": 44, "oxygens_on_one_Si": 9, "O_O_bonds": 0}, "structure_from_the_learned_potentials": {"cell_angstrom": [10.5, 10.5, 29.0], "elements": "O Si O Si O O O O O O Si O Si O O O O Si O Si O O O Si O O Si O O O O Si Si Si O O Si O Si O O O O O O O Si Si Si O Si O Si Si O Si O O O O Si O Si Si O O O O O O Si O O Hf O O O O O O O Hf O O Hf O O Hf Hf Hf Hf O O O O O Hf O O O O O Hf O Hf Hf Hf O Hf O Hf Hf O O O Hf O Hf Hf O O O O Hf O O O O O O Hf O O Hf O O Hf O O Hf Hf O O O O Sr Gd O O O O O Gd Gd Gd O O Gd Sr O O O Gd", "tags": "1000110001011011010110111001100111110001110011100010011110000100000001001121121222111222111222112121122121211221121121122122122221122211211222111111111111111111111", "positions_angstrom": [[0.997, 3.38, 10.07], [8.499, 0.38, 6.442], [6.005, 5.307, 8.034], [9.253, 5.872, 6.977], [8.418, 1.186, 12.14], [6.71, 3.82, 10.196], [2.183, 1.842, 8.222], [8.112, 10.235, 7.885], [0.698, 2.908, 6.302], [6.32, 8.838, 9.057], [9.8, 2.844, 7.149], [9.872, 5.218, 10.31], [0.985, 1.921, 9.375], [5.594, 0.103, 7.415], [2.185, 4.542, 11.732], [0.284, 0.918, 13.508], [1.512, 9.627, 7.891], [6.709, 8.192, 10.449], [10.091, 1.973, 8.486], [9.181, 6.624, 9.883], [4.198, 3.994, 9.581], [7.318, 10.379, 5.43], [6.709, 0.719, 9.987], [3.578, 4.732, 10.892], [8.444, 6.838, 13.014], [7.854, 5.862, 6.144], [1.434, 7.113, 6.127], [7.91, 8.057, 15.397], [2.975, 8.613, 9.81], [1.994, 0.681, 5.862], [9.397, 4.352, 7.515], [0.498, 4.383, 11.293], [9.956, 7.206, 12.498], [4.886, 1.257, 13.06], [0.18, 5.716, 12.664], [5.333, 7.959, 11.323], [5.011, 2.874, 6.227], [5.503, 6.865, 5.926], [4.252, 7.87, 5.934], [7.597, 6.854, 10.319], [2.885, 8.3, 12.343], [1.054, 0.754, 10.465], [9.069, 6.907, 8.24], [4.816, 9.271, 5.218], [9.99, 7.668, 10.901], [3.586, 6.291, 10.531], [7.056, 0.456, 11.605], [2.5, 8.381, 8.283], [2.096, 2.129, 6.618], [8.59, 2.023, 6.419], [3.665, 7.805, 11.072], [5.71, 4.23, 5.646], [5.738, 3.947, 8.91], [9.613, 1.908, 13.018], [9.071, 2.528, 14.452], [6.208, 3.639, 11.749], [4.939, 2.212, 14.33], [1.685, 7.072, 7.747], [0.053, 6.23, 6.009], [9.991, 10.393, 6.136], [1.025, 9.971, 6.361], [5.854, 2.021, 11.86], [6.66, 10.376, 8.597], [6.28, 5.552, 6.433], [3.852, 8.416, 7.401], [5.303, 1.534, 5.345], [3.381, 3.003, 6.193], [5.571, 2.79, 7.771], [1.128, 8.597, 5.532], [3.471, 0.771, 12.579], [5.718, 0.02, 5.792], [2.946, 6.941, 5.442], [4.466, 2.638, 19.391], [9.818, 8.937, 15.423], [6.445, 9.298, 21.962], [2.903, 5.174, 18.194], [1.092, 7.956, 19.592], [6.442, 4.051, 21.963], [1.415, 3.363, 16.319], [8.195, 3.725, 23.774], [8.195, 8.976, 23.775], [4.693, 5.166, 22.257], [10.146, 0.3, 18.135], [1.21, 0.151, 20.117], [9.915, 1.57, 19.63], [9.943, 9.299, 21.958], [1.201, 1.283, 23.722], [8.193, 10.414, 22.248], [1.08, 4.167, 18.057], [2.888, 1.389, 19.7], [8.248, 4.206, 18.377], [9.947, 1.325, 21.767], [4.695, 1.283, 23.721], [2.941, 4.052, 21.964], [2.984, 0.193, 18.101], [8.036, 4.709, 16.072], [4.695, 10.413, 22.249], [4.704, 0.177, 20.134], [1.192, 3.723, 23.782], [4.673, 7.993, 19.984], [6.549, 5.535, 18.3], [6.444, 6.575, 21.772], [2.943, 7.829, 23.353], [8.257, 5.42, 20.124], [2.943, 2.576, 23.349], [4.843, 4.318, 18.311], [9.944, 2.579, 23.35], [8.807, 0.058, 15.858], [1.241, 9.414, 18.084], [1.189, 8.976, 23.776], [1.194, 5.164, 22.256], [9.956, 6.773, 19.651], [8.218, 2.751, 19.875], [2.946, 1.329, 21.761], [8.157, 0.246, 19.992], [2.879, 6.738, 19.605], [4.69, 3.723, 23.777], [6.462, 6.952, 19.718], [4.638, 9.362, 18.506], [9.947, 4.048, 21.962], [8.187, 1.286, 23.719], [1.181, 5.463, 20.126], [1.2, 6.536, 23.725], [1.192, 10.415, 22.248], [8.26, 7.938, 19.594], [2.948, 6.579, 21.769], [2.942, 9.304, 21.967], [9.943, 6.575, 21.772], [8.196, 6.535, 23.727], [5.504, 6.697, 14.378], [6.456, 1.567, 19.576], [6.442, 1.326, 21.763], [4.695, 8.973, 23.775], [6.445, 7.827, 23.354], [3.03, 8.137, 18.015], [9.741, 2.849, 17.853], [9.944, 7.831, 23.351], [4.701, 5.476, 20.071], [6.183, 8.113, 17.89], [6.442, 2.578, 23.347], [8.196, 5.165, 22.254], [4.694, 6.532, 23.731], [6.559, 2.996, 18.047], [5.002, 4.603, 16.376], [6.234, 0.277, 18.02], [6.86, 2.335, 15.716], [8.888, 4.75, 13.946], [10.498, 8.409, 13.466], [1.32, 2.666, 19.4], [7.207, 4.074, 12.882], [7.491, 9.288, 11.427], [9.974, 5.449, 18.11], [6.695, 8.154, 13.512], [0.089, 1.537, 16.015], [1.662, 10.175, 12.192], [1.027, 9.956, 16.052], [10.129, 3.32, 12.299], [6.546, 6.374, 16.215], [3.824, 4.616, 14.384], [4.753, 4.386, 12.025], [6.067, 0.017, 12.973], [10.046, 8.256, 17.352], [8.128, 9.526, 18.014]]}, "structure_after_r2SCAN": {"cell_angstrom": [10.5, 10.5, 29.0], "elements": "O Si O Si O O O O O O Si O Si O O O O Si O Si O O O Si O O Si O O O O Si Si Si O O Si O Si O O O O O O O Si Si Si O Si O Si Si O Si O O O O Si O Si Si O O O O O O Si O O Hf O O O O O O O Hf O O Hf O O Hf Hf Hf Hf O O O O O Hf O O O O O Hf O Hf Hf Hf O Hf O Hf Hf O O O Hf O Hf Hf O O O O Hf O O O O O O Hf O O Hf O O Hf O O Hf Hf O O O O Sr Gd O O O O O Gd Gd Gd O O Gd Sr O O O Gd", "tags": "1000110001011011010110111001100111110001110011100010011110000100000001001121121222111222111222112121122121211221121121122122122221122211211222111111111111111111111", "positions_angstrom": [[1.036, 3.503, 9.912], [8.499, 0.38, 6.442], [6.005, 5.307, 8.034], [9.253, 5.872, 6.977], [8.481, 1.183, 12.002], [6.727, 3.881, 10.203], [2.183, 1.842, 8.222], [8.112, 10.235, 7.885], [0.698, 2.908, 6.302], [6.331, 8.83, 9.01], [9.8, 2.844, 7.149], [9.836, 5.224, 10.309], [0.991, 1.984, 9.342], [5.594, 0.103, 7.415], [2.24, 4.353, 11.752], [0.405, 0.952, 13.342], [1.512, 9.627, 7.891], [6.692, 8.18, 10.406], [10.091, 1.973, 8.486], [9.18, 6.63, 9.853], [4.223, 3.954, 9.602], [7.318, 10.379, 5.43], [6.67, 0.775, 9.936], [3.602, 4.684, 10.911], [8.62, 6.839, 12.923], [7.854, 5.862, 6.144], [1.434, 7.113, 6.127], [8.199, 7.894, 15.423], [2.934, 8.578, 9.829], [1.994, 0.681, 5.862], [9.397, 4.352, 7.515], [0.552, 4.401, 11.211], [10.107, 7.188, 12.354], [4.842, 1.192, 12.862], [0.361, 5.723, 12.518], [5.316, 7.947, 11.232], [5.011, 2.874, 6.227], [5.503, 6.865, 5.926], [4.252, 7.87, 5.934], [7.618, 6.864, 10.328], [2.878, 8.184, 12.347], [1.009, 0.865, 10.463], [9.069, 6.907, 8.24], [4.816, 9.271, 5.218], [10.072, 7.69, 10.784], [3.519, 6.232, 10.521], [7.095, 0.491, 11.501], [2.5, 8.381, 8.283], [2.096, 2.129, 6.618], [8.59, 2.023, 6.419], [3.672, 7.741, 11.069], [5.71, 4.23, 5.646], [5.738, 3.947, 8.91], [9.688, 1.888, 12.852], [9.112, 2.469, 14.286], [6.217, 3.689, 11.751], [4.663, 2.042, 14.193], [1.685, 7.072, 7.747], [0.053, 6.23, 6.009], [9.991, 10.393, 6.136], [1.025, 9.971, 6.361], [5.886, 2.068, 11.828], [6.66, 10.376, 8.597], [6.28, 5.552, 6.433], [3.852, 8.416, 7.401], [5.303, 1.534, 5.345], [3.381, 3.003, 6.193], [5.571, 2.79, 7.771], [1.128, 8.597, 5.532], [3.537, 0.652, 12.188], [5.718, 0.02, 5.792], [2.946, 6.941, 5.442], [4.523, 2.689, 18.985], [10.089, 8.767, 15.258], [6.508, 9.396, 21.51], [2.97, 5.225, 17.769], [1.225, 8.005, 19.364], [6.506, 4.149, 21.512], [1.494, 3.468, 15.907], [8.258, 3.823, 23.322], [8.258, 9.074, 23.323], [4.756, 5.263, 21.805], [10.196, 0.344, 17.737], [1.287, 0.21, 19.685], [9.948, 1.632, 19.207], [10.007, 9.397, 21.507], [1.264, 1.38, 23.27], [8.256, 10.512, 21.797], [1.14, 4.236, 17.699], [2.968, 1.466, 19.28], [8.31, 4.259, 17.97], [10.01, 1.422, 21.316], [4.758, 1.38, 23.269], [3.004, 4.15, 21.512], [3.06, 0.252, 17.712], [8.077, 4.68, 15.85], [4.758, 10.511, 21.798], [4.769, 0.242, 19.708], [1.255, 3.821, 23.33], [4.733, 8.061, 19.583], [6.563, 5.534, 17.958], [6.507, 6.673, 21.32], [3.006, 7.927, 22.902], [8.36, 5.5, 19.678], [3.006, 2.674, 22.897], [4.889, 4.342, 17.917], [10.007, 2.676, 22.898], [8.982, -0.146, 15.424], [1.344, 9.458, 17.881], [1.252, 9.074, 23.324], [1.257, 5.261, 21.804], [10.026, 6.884, 19.155], [8.27, 2.796, 19.456], [3.009, 1.427, 21.31], [8.206, 0.311, 19.557], [2.95, 6.783, 19.197], [4.753, 3.821, 23.326], [6.502, 7.008, 19.3], [4.681, 9.416, 18.104], [10.01, 4.146, 21.511], [8.25, 1.384, 23.267], [1.235, 5.501, 19.655], [1.263, 6.633, 23.274], [1.256, 10.513, 21.797], [8.285, 7.98, 19.172], [3.012, 6.677, 21.318], [3.005, 9.401, 21.515], [10.006, 6.672, 21.32], [8.259, 6.632, 23.275], [5.62, 7.186, 14.144], [6.528, 1.6, 19.145], [6.505, 1.423, 21.311], [4.758, 9.07, 23.323], [6.508, 7.924, 22.902], [3.068, 8.187, 17.656], [9.85, 2.917, 17.502], [10.007, 7.929, 22.899], [4.73, 5.534, 19.658], [6.181, 8.127, 17.482], [6.505, 2.675, 22.895], [8.259, 5.262, 21.802], [4.757, 6.63, 23.279], [6.612, 3.031, 17.66], [5.018, 4.528, 15.954], [6.26, 0.307, 17.594], [6.74, 2.546, 15.288], [9.034, 4.744, 13.83], [10.665, 8.385, 13.305], [1.404, 2.706, 18.987], [7.212, 4.058, 12.925], [7.514, 9.324, 11.304], [10.048, 5.496, 17.669], [7.062, 8.453, 13.507], [0.169, 1.47, 15.719], [1.677, 10.054, 12.023], [1.167, 9.87, 15.819], [10.177, 3.323, 12.183], [6.508, 6.367, 15.864], [3.291, 4.122, 14.317], [4.771, 4.411, 12.062], [6.117, 0.064, 12.874], [10.254, 8.194, 17.265], [8.134, 9.507, 17.537]]}, "run_times": ["melt and quench of 2 cells with the learned potential PET-MAD, 64 runs (163 atoms): 2,127 to 6,183 s each on 4 vCPUs (AMD EPYC, Intel Xeon).", "r²SCAN relaxation in VASP, 128 runs (163 atoms): 764 to 6,133 s each on 16 vCPUs (AMD EPYC, Intel Xeon).", "HSE06 single point in VASP, 4 runs (163 atoms): 1,410 to 1,821 s each on 16 vCPUs (AMD EPYC, Intel Xeon)."]}